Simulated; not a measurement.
{"formula": "MgZnSn2As4", "space_group": "I-4", "property": "point defect", "of": {"defect": "Sb on Sn's site", "site": ["Sn", "2b", 0, 0, 0.5]}, "method": {"name": "r²SCAN+rVV10 supercell at one k-point, searched from several starting structures in PBEsol, corrected for its size, and set against HSE06's band edges", "program": "VASP 6.6.1, with our DFT code for the band edges and the permittivity, and pydefect 0.10.1 for the correction", "known_error": "Twenty donors' levels were 0.15 eV from measured ones on average, but the seven deeper than 0.1 eV were 0.4 off and the worst 1.4; formation energies were 0.5 eV off for Schottky and Frenkel pairs, nearly all in halides, and a like calculation of neutral oxygen vacancies was 0.8 eV off."}, "notes": ["Only the nearest neighbours are listed, so longer bonds may be left out."], "caution": "Some of these results are doubtful; see the notes after them.", "structure": {"cell": {"a": 5.942, "c": 11.848}, "sites": [["Mg", "2a", 0, 0, 0], ["Zn", "2c", 0, 0.5, 0.25], ["Sn", "2b", 0, 0, 0.5], ["Sn", "2d", 0, 0.5, 0.75], ["As", "8g", 0.2376, 0.2593, 0.1288]], "relaxed_in": "r²SCAN+rVV10", "starting_structure": "a calculated one from the Open Quantum Materials Database"}, "values": {"host_band_gap_eV": 0.97, "stable_charges": [1, 0], "transition_levels": [{"charges": "+1/0", "above_valence_band_eV": 0.97, "below_conduction_band_eV": 0.01, "kind": "shallow donor"}], "formation_energy_with_fermi_level_at_valence_band_top_eV": {"+1": 0.11, "0": 1.08}, "formation_energy_with_fermi_level_in_mid_gap_eV": 0.6, "growth_for_these_energies": {"favours_the_defect": "most", "chemical_potentials_from_elements_at_0_K_eV": {"Sb": 0.0, "Sn": -0.22}, "in_equilibrium_with": ["the phases into which the crystal would decompose, in its place", "elemental Sb", "solid ZnSnAs₂ from the Materials Project", "solid Mg₃As₂ from the Materials Project", "solid MgAs₄ from the Materials Project"]}}, "ground_state": {"method": "r²SCAN+rVV10", "program": "our DFT code", "energy_above_hull_meV_per_atom": 8, "magnetic_order": "none"}, "notes_on_the_results": {"notes": ["Charges from +1 to −1 were calculated, in a supercell of 48 atoms whose images lie 11.1 Å apart. There, at one mean-value k-point, away from Γ, VASP relaxed ten defect structures with PBEsol, and then, with r²SCAN+rVV10, the best at each charge that the defect held. A relaxation stops, often at its first step in the second functional, once it is predicted to gain under 4 meV more in the first or 8 meV in the second, and that gain is counted. One that runs out of steps may have up to 50 meV left. The size correction (after Kumagai and Oba) uses a static permittivity of 13.6 to 14.1 by axis. Of two sites it is on the one that is lowest at a charge of +1, by 0.08 eV in PBEsol. Its other charges were started only there, and on another site its levels may differ.", "Aligned by the mean electrostatic potential, HSE06's valence-band top lies 0.18 eV below r²SCAN+rVV10's, and its conduction-band bottom 0.17 eV above r²SCAN+rVV10's, whose gap is 0.62 eV with the supercell's settings. These values leave out spin–orbit coupling, which narrows the ground state's gap by 0.08 eV. Unless it is said below, a deep level stays put while those edges move, so its depth changes by that edge's shift.", "The level (+1/0) is shallow: no deeper state of its electron was found by a search that began in PBEsol, and a hydrogen-like model with a calculated band mass of 0.081 free-electron masses binds it by under 0.01 eV.", "At a charge of +1, it has 4 As at 2.62 Å, where Sn had 4 As at 2.61 Å.", "These energies put the crystal 8 meV per atom above its competing phases of other formulas, which is within the functional's error, so it is taken as level with them, which narrows the chemical potentials' range or fixes them.", "With the Fermi level at the valence-band top, the formation energy is 2.58 eV at a charge of −1. By these runs that charge is never stable, and in a larger cell the defect may not keep it.", "The remaining notes are on the crystal's structure and ground state.", "At its size, the gap in r²SCAN+rVV10 is typically 20 to 40% too narrow, by our tests, and can be under half the real one."]}, "run_times": {"this_property": ["Our DFT code, r²SCAN single point, 2 runs (8 atoms): 8 s (4×4×4 k-mesh) and 13 s (200 k-points) on 4 vCPUs.", "Our DFT code, r²SCAN single point with band energies, 3 runs (8 atoms): from 9 s (5×5×5 k-mesh, bands at 4 k-points) to 29 s (128 k-points, bands at 97 k-points) on 4 vCPUs (AMD EPYC), summing to 49 s.", "Our DFT code, HSE06 single point with band energies (8 atoms, 75 k-points, bands at 1 k-point): 51 s on 16 vCPUs (AMD EPYC).", "Our DFT code, r²SCAN DFPT Γ-point phonons, permittivity and Born charges with their ground state (8 atoms, 200 k-points, further k-points of its own for the field's response): 2.3 min on 16 vCPUs (AMD EPYC).", "pydefect, finite-size charge corrections, 13 runs: 2 to 4 s each on 4 vCPUs, summing to 32 s.", "Its runs, timed or not, include those on the perfect crystal, and any on an element, but not those behind its hull of competing phases."]}}